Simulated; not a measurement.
{"formula": "Nb5Sn2Ge", "space_group": "I4/mcm", "property": "relaxed structure and formation energy", "method": {"name": "r²SCAN", "program": "dft", "known_error": "On alloys and other crystals with few anions or none in our tests, it missed measured formation enthalpies by 0.05 eV per atom and volumes by 1.5% on average. Its competing phases and elements may have used any of our builds. Put on one zero, their energies agreed within 0.13 meV per atom in nine of ten, but about one magnetic run in fifty ended in another state."}, "notes": ["A learned potential took the relaxation's first steps, and DFT finished it. No distortion of lower symmetry was looked for, except any that an order of spins or orbitals brings, so the crystal may be unstable against one.", "The values with spin–orbit coupling rest on a further run, with no atom moved. All the others leave it out.", "The hull is built from a list of measured and predicted phases of these elements, in the same method. Most of those were relaxed by a learned potential and then loosely by DFT, which in a few left the potential's cell as it was.", "In our tests the cohesive energies of 22 transition metals missed by 0.4 eV per atom on average, and a compound carries its elements' errors in proportion.", "The states at the Fermi level are averaged over about 0.1 eV.", "A label such as Nb1 counts that element's sites, in the structure's order.", "The formation energy is relative to bcc Nb, grey Sn and diamond Ge.", "Our list of phases has no other structure of this formula, so none was compared.", "r²SCAN puts grey tin, the reference for Sn, about 0.1 eV per atom too far below white tin, the metal (against the real difference in Mehl et al., arXiv:2010.07168). So a metal's formation energy can be about 0.1 eV too high for each Sn atom, as our fit to measured intermetallics also finds, with a wide scatter. That changes its energy above the hull only where elemental Sn is a competing phase."], "values": {"formation_energy_eV_per_atom": -0.323, "energy_above_hull_meV_per_atom": 0, "cohesive_energy_eV_per_atom": 5.64, "band_gap_eV": 0.0, "states_at_fermi_level_per_eV_per_atom": 0.55, "unenhanced_sommerfeld_coefficient_mJ_per_K2_per_mol_of_atoms": 1.29, "density_g_per_cm3": 8.77, "volume_Å3_per_atom": 18.33, "magnetic_order": "none", "formation_energy_with_spin_orbit_eV_per_atom": -0.326, "band_gap_with_spin_orbit_eV": 0.0, "states_at_fermi_level_with_spin_orbit_per_eV_per_atom": 0.54, "dimensions_of_bonding": 3, "is_polar": false, "nearest_neighbours_Å": {"Ge–Ge": 2.59, "Nb–Nb": 2.59, "Nb–Ge": 2.75, "Nb–Sn": 2.82}, "neighbours": {"Nb1": "10 Nb (2 at 2.59 and 8 at 3.36 Å) and 4 Sn at 2.85 Å", "Nb2": "2 Ge at 2.75 Å, 4 Sn (2 at 2.82 and 2 at 3.05 Å) and 9 Nb at 3.00 to 3.44 Å", "Sn": "10 Nb (4 at 2.82, 2 at 2.85 and 4 at 3.05 Å)", "Ge": "2 Ge at 2.59 Å and 8 Nb at 2.75 Å"}, "shortest_distances_of_other_pairs_Å": {"Sn–Sn": 3.56}, "lowest_mixture_of_other_formulas": [{"formula": "Nb5SnGe2", "space_group": "I4/mcm", "share_of_atoms": 0.5, "formation_energy_eV_per_atom": -0.444, "structure_is_from": "Alexandria"}, {"formula": "Nb6Sn5", "space_group": "Immm", "share_of_atoms": 0.306, "formation_energy_eV_per_atom": -0.183, "structure_is_from": "the Materials Project"}, {"formula": "Nb3Sn", "space_group": "Pm-3n", "share_of_atoms": 0.194, "formation_energy_eV_per_atom": -0.226, "structure_is_from": "the Materials Project"}], "energy_above_that_mixture_meV_per_atom": -1}, "structure": {"cell": {"a": 10.638, "c": 5.184}, "sites": [["Nb", "4b", 0, 0.5, 0.25], ["Nb", "16k", 0.0706, 0.2173, 0], ["Sn", "8h", 0.169, 0.669, 0], ["Ge", "4a", 0, 0, 0.25]], "relaxed_in": "r²SCAN", "before_relaxation": {"source": "a calculated one, made by putting other elements into a structure from the Materials Project or the Crystallography Open Database and relaxing it with the learned potential PET-OMat", "space_group": "I4/mcm", "cell": {"a": 10.692, "c": 5.233}, "sites": [["Nb", "4b", 0, 0.5, 0.25], ["Nb", "16k", 0.0704, 0.2172, 0], ["Sn", "8h", 0.1686, 0.6686, 0], ["Ge", "4a", 0, 0, 0.25]]}}, "notes_on_the_results": {"notes": ["The relaxed crystal is itself among the listed phases, one built by analogy with a form of Nb₅Sn₂Si.", "No lower state came from starting with parallel spins."]}, "run_times": {"relaxation_and_ground_state": ["The learned potential PET-MAD, first guess at the structure, which DFT may not use (16 atoms): 20 s on 4 vCPUs (Intel Xeon).", "r²SCAN single point, 3 runs (16 atoms): from 15 s (160 k-points, light settings) to 24 s (320 k-points) on 4 vCPUs (AMD EPYC), summing to 58 s.", "r²SCAN single point, 2 runs (16 atoms, 160 k-points, spin-polarised, light settings): 10 to 11 s each on 16 vCPUs (AMD EPYC).", "r²SCAN relaxation (16 atoms, 160 k-points, 5 steps): 10 s on 16 vCPUs (AMD EPYC).", "r²SCAN single point with band energies (16 atoms, 160 k-points, bands at 129 k-points): 19 s on 16 vCPUs (AMD EPYC).", "r²SCAN single point with density of states (16 atoms, 81 k-points, 648-point k-mesh for the density of states): 10 s on 16 vCPUs (AMD EPYC).", "r²SCAN+SOC single point with density of states (16 atoms, 81 k-points, 648-point k-mesh for the density of states): 43 s on 16 vCPUs (AMD EPYC).", "Together these used 33 vCPU-minutes."]}}